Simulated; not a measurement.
{"step": "N2H4* + Cl* → NH2NH* + HCl*", "covered_by": "Cl*, 6 in the cell, or 6.0 a nm²", "face": "Rh(111)", "about": "Part of a network of reactions for the thermal atomic layer deposition of Rh on itself. The slab was cut from the crystal at rev-vdW-DF2's lattice (a = 3.811 Å), and is 6.6 Å thick, with its lowest 50% of atoms held. In rev-vdW-DF2's tests of this slab with Cl, CO and an adatom, a finer k-mesh than the energies' moved an energy of adsorption by up to 0.01 eV (0.6%), a wider cell (where the site was the same) by 0.04 eV (2.1%), and more held layers by 0.06 eV (3.0%), where the percentages are of those energies' mean size. The clean slab has no moment in rev-vdW-DF2, but r²SCAN+rVV10 has a magnetic state that is 3 meV an atom lower, which isn't used.", "method": "Plane-wave PAW DFT in our DFT code. rev-vdW-DF2 made the structures and vibrations, from starts that learned potentials proposed, and r²SCAN+rVV10, optB88-vdW and RPBE are single points on those structures. optB88-vdW is close kin to rev-vdW-DF2, so their agreement shows little. RPBE has no dispersion, so it binds large fragments too weakly, to the slab and to each other. A star marks what is adsorbed. Energies are electronic, with no zero-point energy unless they say so. PET-MAD ran with D3 dispersion. The slab is Rh64, with its lowest 32 atoms held, in a cell of 1.01 nm² by 25 Å, with a dipole correction. Its k-mesh is 2×2 shifted for structures and 3×3 shifted for energies, which are extrapolated from a Gaussian smearing of 0.2 eV. Each energy had a search for lower electronic states. rev-vdW-DF2's also tested for a magnet, and the other methods have spin only where it found one. In a bond or a structure the slab's atoms are marked (s) and the layer's (l), and z is from the slab's highest atom under the layer alone. Atoms count as bonded within 1.22 times the sum of their covalent radii plus 0.1 Å, and hollows of different stacking aren't told apart. Wavenumbers are with the slab held still, so by the reduced mass the stretch of a bond to one of its atoms is too low, by up to about half where that atom is much the lighter. The layer is held still too, so the stretch of a heavy atom's bond to one of its light atoms can be several times too low. The layer's copies are spectators, and whatever the equation names is added to them. Every structure has that same count, which stay whole on the slab but are arranged anew, and its energy is taken against the layer alone, as its own search arranged it, which needn't be the lowest way. What is added can squeeze the spectators into the rest of a small cell, which can cost more than on a wide face at this coverage. Only a metal atom that is added, bare or in a complex, may bond to spectators, and not if one of its ligands is their like. Any other bond to one counts as another species, and so as another step. Whether such a layer would form, or last at a process's temperature, isn't tested here. Each reactant and product is at its lowest found, in a cell of its own with the whole layer.", "the_layer_alone_in_rev-vdW-DF2": {"copies_by_their_bonds": {"Cl to 3 Rh": 4, "Cl to 2 Rh": 2}}, "search": "The learned potential PET-MAD began 18 scans and 40 guesses with the bonds half made, tried tops in 112 further arrangements of the spectators, and refined the lowest. DFT tried 3 of its lowest paths, and a lower one may exist. Moves between sites, of the spectators too, are taken to be faster than the step.", "known_errors": ["Against 15 barriers of small molecules on Ru, Rh, Ir and NiAl, derived from measurements (three are those of functionals that match molecular beams, one of them RPBE), the mean absolute error was 0.41 eV (46% of the mean size) in rev-vdW-DF2, 0.50 (55%) in r²SCAN+rVV10, 0.35 (39%) in optB88-vdW and 0.16 (18%) in RPBE. On average rev-vdW-DF2 put the 7 from the gas 0.56 eV (77%) too low, the 5 splittings on the surface 0.29 eV (31%) too low and the 3 recombinations 0.28 eV (22%) too high. In rev-vdW-DF2, 29 differences between them of over 0.2 eV (0.87 on average) were 58% off, and 86% had the right sign. So rev-vdW-DF2 missed our pass mark (0.2 eV and 25%, with differences under 50% off and 85% right in sign). RPBE met it. Trends between faces are barely tested. No measured case had a halogen, a precursor or a large ligand, or was on Mo or a silicide.", "That check is of clean faces. Among spectators only two values were checked, water's binding among O on Ru and CO's barrier to burning among O on Rh (with 0.44 of a layer, against the measured 0.5), and the mean absolute error was 0.18 eV (20% of the mean size) in rev-vdW-DF2, 0.33 (37%) in r²SCAN+rVV10, 0.18 (21%) in optB88-vdW and 0.27 (30%) in RPBE. These are too few for a pass.", "A lower arrangement may exist. A fragment that is no step's reactant has seldom had such a start.", "Of 161 random states and tops on covered faces, a search twice as long from another seed found one lower by over 0.1 eV for 29 (18%), by 1.12 eV at most, and only a higher one for 25. It found one for 1 of the 2 that had none.", "In 14 random cases with no spin in the narrower cells, VASP's r²SCAN+rVV10 gave the saddles' heights over their two ends within 0.008 eV of this program's on average (1.0% of their mean size), and 0.04 eV at worst."], "outcome": "The top is a saddle that was converged on DFT's forces, with a negative curvature along its mode. DFT relaxations from its two sides gave the structures before and after it. Those could stop at 0.05 eV/Å, so either may be a shelf and no true minimum.", "top_above_the_reactants_eV": {"covered": {"rev-vdW-DF2": 1.49, "r²SCAN+rVV10": 1.63, "optB88-vdW": 1.48, "RPBE": 1.49, "range": "0.15 eV, 10% of their mean size (0.15 eV without RPBE)"}, "clean": {"rev-vdW-DF2": 1.49, "r²SCAN+rVV10": 1.63, "optB88-vdW": 1.42, "RPBE": 1.22}}, "top_above_the_products_eV": {"covered": {"rev-vdW-DF2": 0.61, "r²SCAN+rVV10": 0.66, "optB88-vdW": 0.6, "RPBE": 0.7, "range": "0.10 eV, 16% of their mean size (0.06 eV without RPBE)"}, "clean": {"rev-vdW-DF2": 0.38, "r²SCAN+rVV10": 0.4, "optB88-vdW": 0.33, "RPBE": 0.22}}, "reaction_energy_eV": {"covered": {"rev-vdW-DF2": 0.88, "r²SCAN+rVV10": 0.97, "optB88-vdW": 0.88, "RPBE": 0.79, "range": "0.18 eV, 20% of their mean size (0.09 eV without RPBE)", "signs": "agree"}, "clean": {"rev-vdW-DF2": 1.12, "r²SCAN+rVV10": 1.23, "optB88-vdW": 1.09, "RPBE": 1.0}}, "rise_of_the_top_from_the_clean_face_eV": {"rev-vdW-DF2": 0.36, "r²SCAN+rVV10": 0.41, "optB88-vdW": 0.26, "RPBE": 0.73, "range": "0.47 eV, 107% of their mean size (0.15 eV without RPBE)", "signs": "agree"}, "rates": {"about": "By transition-state theory, at kT/h over the highest in free energy of the top and the two sides, with no tunnelling, diffusion or count of equivalent paths. Where two fragments meet, a constant is per site, and is to be multiplied by both coverages. The adsorbate's atoms vibrate harmonically on a rigid slab, with imaginary modes and those under 50 cm⁻¹ raised to that, which understates the entropy of what is loosely bound. They leave out the layer's own vibrations and the entropy of its arrangements.", "°C": [200, 300, 400], "forward": {"rev-vdW-DF2_zero_point_change_to_the_top_eV": -0.17, "rev-vdW-DF2_prefactor_over_the_top_at_300_°C_per_s": "1.2e+13", "log10_rate_constant_per_s": {"rev-vdW-DF2": [-1.1, 1.5, 3.3], "r²SCAN+rVV10": [-2.6, 0.2, 2.2], "optB88-vdW": [-1.0, 1.5, 3.3], "RPBE": [-1.1, 1.4, 3.2], "range": [1.6, 1.3, 1.1], "range_without_RPBE": [1.6, 1.3, 1.1]}}, "backward": {"rev-vdW-DF2_zero_point_change_to_the_top_eV": -0.02, "rev-vdW-DF2_prefactor_over_the_top_at_300_°C_per_s": "7.5e+12", "log10_rate_constant_per_s": {"rev-vdW-DF2": [6.5, 7.7, 8.5], "r²SCAN+rVV10": [6.0, 7.2, 8.1], "optB88-vdW": [6.6, 7.7, 8.5], "RPBE": [5.6, 6.9, 7.8], "range": [1.0, 0.8, 0.7], "range_without_RPBE": [0.6, 0.5, 0.4]}}}, "in_rev-vdW-DF2": {"apart": {"N2H4*": "N to 1 Rh (×2)", "Cl*": "Cl to 2 Rh", "HCl*": "Cl to 1 Rh", "NH2NH*": "N to 2 Rh; N to 1 Rh"}, "along_the_path": {"before": {"eV_against_the_top_on_the_structures_mesh": -1.2, "parting_N4–H5_Å": 1.04, "forming_H5–Cl7_Å": 2.38, "bonded": "N to 1 Rh (×2); Cl to 1 Rh"}, "top": {"eV_against_the_top_on_the_structures_mesh": 0.0, "parting_N4–H5_Å": 2.29, "forming_H5–Cl7_Å": 1.34, "bonded": "N to 1 Rh (×2); Cl to 1 Rh"}, "after": {"eV_against_the_top_on_the_structures_mesh": -0.12, "parting_N4–H5_Å": 3.02, "forming_H5–Cl7_Å": 1.42, "bonded": "N to 1 Rh (×2); Cl to 1 Rh"}}, "at_the_top": {"bonds_to_the_slab_Å": {"N1–Rh(s)": [2.11], "N4–Rh(s)": [2.04], "Cl7–Rh(s)": [2.48]}, "own_bonds_Å": {"N1–H2": 1.03, "N1–H3": 1.04, "N1–N4": 1.44, "N4–H6": 1.03, "H5–Cl7": 1.34}, "bader_charge_e": 0.03, "bader_charges_e": {"N1": -0.67, "H2": 0.4, "H3": 0.43, "N4": -0.58, "H5": 0.36, "H6": 0.36, "Cl7": -0.27}, "work_function_eV": {"the_layer_alone": 5.45, "with_it": 5.16}, "wavenumbers_cm-1": "466i 92 134 155 191 211 279 390 481 637 669 718 863 1108 1173 1376 1500 2306 3162 3292 3322", "to_the_nearest_spectators_Å": ["H3–Cl(l) 2.20", "H2–Cl(l) 2.63", "H6–Cl(l) 3.22"], "structure_Å": "N1 0.00 0.00 2.04; H2 0.39 0.83 2.51; H3 0.30 -0.89 2.49; N4 -1.44 0.01 2.01; H5 -2.33 -2.01 2.65; H6 -1.74 0.93 2.35; Cl7 -3.58 -2.46 2.49; Rh(s) 0.65 -0.13 0.04; Rh(s) -2.00 -0.14 0.05; Rh(s) -3.40 -2.49 0.02; Cl(l) -0.32 -2.99 2.30; Cl(l) -0.18 3.35 2.00; Cl(l) -3.96 3.23 1.98"}}, "run_times": ["a search for a fragment's layers with the learned potential PET-MAD (80 atoms): 1,320 s on 16 vCPUs (AMD EPYC).", "anneals by molecular dynamics, and relaxations with a learned potential, and not DFT (70 atoms): 82 s on one shared H100.", "relaxations with a learned potential, and not DFT (70 atoms): 1 s on one shared H100.", "rev-vdW-DF2 relaxation of a slab in our DFT code, 4 runs (70 atoms): 43 to 54 s each on 16 vCPUs (AMD EPYC).", "rev-vdW-DF2 single point on a slab in our DFT code, with a search for lower electronic states, 4 runs (70 to 77 atoms): 23 to 460 s each on 16 vCPUs (AMD EPYC).", "a search for a fragment's poses with the learned potential PET-MAD (70 atoms): 148 s on 16 vCPUs (AMD EPYC).", "a search for a step's saddles with the learned potential PET-MAD, 2 runs (71 to 77 atoms): 2,427 to 2,843 s each on 16 vCPUs (AMD EPYC).", "a search for a fragment's poses among spectators with the learned potential PET-MAD (76 atoms): 407 s on 16 vCPUs (AMD EPYC).", "rev-vdW-DF2 search for a saddle and its ends in our DFT code, with the learned potential PET-MAD choosing the steps (77 atoms): 1,240 s on 16 vCPUs (AMD EPYC).", "r²SCAN+rVV10 single point on a slab in our DFT code, with a search for lower electronic states, 2 runs (70 to 77 atoms): 138 to 174 s each on 16 vCPUs (AMD EPYC).", "optB88-vdW single point on a slab in our DFT code, with a search for lower electronic states, 2 runs (70 to 77 atoms): 42 to 169 s each on 16 vCPUs (AMD EPYC, Intel Xeon).", "RPBE single point on a slab in our DFT code, with a search for lower electronic states, 2 runs (70 to 77 atoms): 34 to 148 s each on 16 vCPUs (AMD EPYC, Intel Xeon).", "rev-vdW-DF2 force constants of an adsorbate by finite differences in our DFT code, 2 runs (77 atoms): 649 to 975 s each on 16 vCPUs (Intel Xeon)."]}